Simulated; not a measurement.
{"property": "migration barrier, by several methods", "host": "HfO2", "host_structure": "polar orthorhombic", "defect": "interstitial Mg", "charge": 2, "unpaired_electrons": 0, "definition": "The highest point of the lowest path that was found on which the guest can travel without end in at least one direction, counted from the defect's lowest form (a form is a relaxed local minimum), at a fixed charge and spin. As for diffusion in equilibrium, the path needn't pass through that form, though a guest that starts there has to get out of it first. The guest may take a host atom's site while that atom stays beside it (within 3.3 Å for the lowest form, unless the path has a lower one, and about 4.7 Å on the way, or 0.3 Å more in the larger cell). It leaves out the energy to form the defect, and any trapping at others. That path is r²SCAN's, for travel along [0 0 1]. Only this charge was tried. It needn't be the stable one at a given Fermi level.", "in_every_method": "The structures are r²SCAN's, in fixed supercells on the host's r²SCAN lattice, and the other methods' values are at those. A method shares the doubts of those that it builds on. There is no zero-point, thermal or spin–orbit term, and the two functionals have no added dispersion term. The values are for supercells with no spin polarisation, and a state with opposite moments on two parts of the defect can be lower. A charged cell has a uniform background, and no correction, which would nearly cancel in a barrier.", "check_against_measurements": "The only measured barriers of interstitials in oxides were of H, Li and He in TiO₂, SnO₂ and In₂O₃. The methods agreed far better with each other than with those. The search can miss a lower form or path, which no later method would mend, and a measured barrier can include trapping or be along a harder direction.", "methods": [{"method": "r²SCAN", "program": "dft", "how": "Plane-wave PAW DFT, on the host's r²SCAN lattice, with the supercell fixed and all atoms free. Forms were relaxed from many starts and joined by climbing-image elastic bands, in r²SCAN at 420 eV, in 96 sites with one mean-value k-point. The search then went on from its low forms and hops in 288 sites with the Γ point. In all it took 96 relaxations and 49 bands in r²SCAN. r²SCAN's barrier is from single points on the deciding structures, at 520 eV with one mean-value k-point. Those runs were made earlier, and aren't among the times below.", "known_error": "It missed 5 measured barriers in oxides by 0.42 eV on average (at worst 1.16 too low).", "barrier_eV": 2.31}, {"method": "HSE06", "program": "dft", "how": "r²SCAN's value, plus the change from r²SCAN to HSE06 in self-consistent single points, in 96 sites at 520 eV with one mean-value k-point.", "known_error": "It missed 5 measured barriers in oxides by 0.44 eV on average (at worst 1.17 too low).", "barrier_eV": 2.41}, {"method": "RPA+ on r²SCAN's orbitals", "program": "dft", "how": "r²SCAN's value, plus the change from r²SCAN to exact exchange with random-phase correlation and a local short-range correction, evaluated once on r²SCAN's orbitals. That is for the whole cell of 96 sites at 500 eV, without the cores' correlation, at the one k-point (½, ½, 0).", "known_error": "It missed 5 measured barriers in oxides by 0.47 eV on average (at worst 1.16 too low). Another k-point moved its change by up to 0.24 eV in a test with a small gap, and by 0.03 or less in four others.", "barrier_eV": 2.28, "each_run_with_its_scf": ["62.2 minutes on 60 vCPUs, with 38 GiB", "78.0 minutes on 60 vCPUs, with 38 GiB"]}, {"method": "RPA+ on HSE06's orbitals", "program": "dft", "how": "HSE06's value, plus the change from HSE06 to exact exchange with random-phase correlation and a local short-range correction, evaluated once on HSE06's orbitals. That is for the whole cell of 96 sites at 500 eV, without the cores' correlation, at the one k-point (½, ½, 0).", "known_error": "It missed 5 measured barriers in oxides by 0.47 eV on average (at worst 1.16 too low). Other k-points moved its change by up to 0.05 eV in five hops in Si and Ge.", "barrier_eV": 2.31, "each_run_with_its_scf": ["93.8 minutes on 60 vCPUs, with 60 GiB", "81.8 minutes on 60 vCPUs, with 60 GiB"]}, {"method": "CCSD(T) embedded in RPA+", "program": "dft", "how": "The value in RPA+ on HSE06's orbitals, plus the change when coupled cluster with singles, doubles and perturbative triples replaces it for 64 electrons on and around 1 Mg and 7 O, in the same cell and at the same k-point. It keeps about 8 to 11 virtual natural orbitals for each occupied one, with an MP2 correction for more. The rest of the crystal stays in RPA+.", "known_error": "It missed 5 measured barriers in oxides by 0.46 eV on average (at worst 1.13 too low). A larger region or more virtual orbitals moved it by up to 0.03 eV in five simple closed-shell hops.", "barrier_eV": 2.34, "each_run_with_its_scf_and_rpa": ["154.4 minutes on 60 vCPUs, with 61 GiB", "123.8 minutes on 60 vCPUs, with 61 GiB"]}], "warnings_in_those_runs": {"correlation_precision": "With these settings, the correlated method runs partly below double precision."}, "structures": {"about": "r²SCAN's places in the smaller cell, in Å, of the atoms near the change, at the minimum and then at the saddle, where like atoms are paired by nearness. The saddle needn't lie beside the minimum, so the arrows needn't show a single hop, and an atom's periodic image may be nearer to the guest than the place that is shown. A star marks CCSD(T)'s region.", "unit_cell_ang": [[5.246, 0.0, 0.0], [0.0, 5.03, 0.0], [0.0, 0.0, 5.059]], "supercell_ang": [[10.493, 0.0, 0.0], [5.246, 10.061, 0.0], [5.246, 0.0, 10.118]], "atoms": ["Mg* 0.00 0.00 0.00 → -0.35 0.41 -1.27", "O* -1.34 1.36 -0.84 → -1.57 1.57 -0.64", "O* 1.30 0.89 -1.02 → 1.28 0.88 -0.60", "O* -0.58 -1.21 -1.46 → -0.43 -1.36 -1.74", "O* -1.14 -1.26 0.97 → -0.89 -1.11 0.85", "O* -0.10 1.38 1.47 → -0.12 1.56 1.69", "O* -0.14 1.43 -3.46 → -0.14 1.31 -3.08", "O* 1.38 -1.24 0.91 → 1.76 -1.59 0.97", "Hf 0.79 -0.26 -2.83 → 0.95 -0.48 -3.18", "Hf -2.59 -0.25 -0.21 → -2.61 -0.16 0.03", "Hf 0.43 2.65 -0.26 → 0.45 2.68 -0.10", "Hf 0.76 -0.09 2.61 → 0.75 -0.18 2.25", "Hf 0.37 -2.72 -0.19 → 0.41 -2.60 -0.26", "O 2.00 -1.57 -1.48 → 2.04 -1.49 -1.62", "Hf -1.89 2.40 -2.72 → -1.96 2.47 -2.73", "Hf 3.02 -0.21 -0.18 → 3.04 -0.21 -0.23", "O 2.50 0.80 1.69 → 2.55 0.72 1.72", "O -2.73 0.69 -3.38 → -2.73 0.72 -3.42"]}, "run_times": ["r²SCAN single point, in the DFT code, 2 runs (97 atoms): 14 to 15 s each on 16 vCPUs (AMD EPYC).", "HSE06 single point, in the DFT code, 2 runs (97 atoms): 75 to 87 s each on 16 vCPUs (AMD EPYC).", "RPA+ single point on r²SCAN's orbitals, in the DFT code, 2 runs (97 atoms): 3,736 to 4,683 s each on 60 vCPUs (Intel Xeon).", "RPA+ single point on HSE06's orbitals, in the DFT code, 2 runs (97 atoms): 4,909 to 5,626 s each on 60 vCPUs (Intel Xeon).", "CCSD(T) within RPA+ single point on HSE06's orbitals, in the DFT code, 2 runs (97 atoms): 7,427 to 9,266 s each on 60 vCPUs (Intel Xeon)."]}